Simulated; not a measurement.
{"formula": "Ba2CuScO4", "space_group": "P4/mmm", "property": "dielectric response", "method": {"name": "r²SCAN perturbation theory, at 0 K", "program": "dft", "known_error": "In our tests against measurements, in r²SCAN, electronic permittivities under 5, in transition metals' compounds, were typically 10% off (4 crystals), and static ones under 20 were 4% off (85, mostly measured at room temperature)."}, "notes": ["Our six compounds of Cu had electronic permittivities 15 to 38% too high.", "The indices and the reflectance, at normal incidence, hold well below the gap and above the vibrations, and the polarisability is by Clausius and Mossotti's relation. A single permittivity is a mean over directions, and the single index and the reflectance follow from the mean electronic permittivity. The principal indices are listed lowest first, and the birefringence is their spread.", "Tensors have x along a and y in the plane of a and b, and a Born tensor is that of the atom at its site's listed position, with a row for each direction of the field. An element's sites are numbered in the structure's order.", "The listed frequencies are harmonic, at Γ and transverse, with each degenerate set given once. Stability away from Γ wasn't calculated.", "The remaining notes are on the crystal's structure and ground state.", "r²SCAN puts Cu's and Ag's filled d levels too high, so such a compound's gap is typically 0.8 to 1.5 eV too narrow, and can close."], "values": {"static_permittivity": 18.3, "electronic_permittivity": 4.45, "ionic_permittivity": 13.9, "refractive_index": 2.11, "principal_refractive_indices": [2.107, 2.107, 2.114], "birefringence": 0.007, "reflectance_below_the_gap": 0.127, "electronic_polarisability_Å3_per_formula_unit": 17.3, "static_permittivity_tensor": [[20.7, 0, 0], [0, 20.7, 0], [0, 0, 13.6]], "electronic_permittivity_tensor": [[4.44, 0, 0], [0, 4.44, 0], [0, 0, 4.47]], "born_charges_e": [{"site": "Ba", "mean": 2.7, "tensor": [[2.9, 0, 0], [0, 2.9, 0], [0, 0, 2.32]]}, {"site": "Cu", "mean": 0.19, "tensor": [[-0.75, 0, 0], [0, -0.75, 0], [0, 0, 2.07]]}, {"site": "Sc", "mean": 4.23, "tensor": [[4.28, 0, 0], [0, 4.28, 0], [0, 0, 4.14]]}, {"site": "O1", "mean": -2.78, "tensor": [[-3.71, 0, 0], [0, -2.5, 0], [0, 0, -2.12]]}, {"site": "O2", "mean": -2.14, "tensor": [[-1.55, 0, 0], [0, -1.55, 0], [0, 0, -3.31]]}], "infrared_active_frequencies_cm-1": [104, 150, 176, 214, 240, 294, 360, 513, 659], "permittivity_that_each_adds": [5.43, 1.03, 2.25, 0.65, 0.03, 2.53, 1.13, 0.59, 0.22], "other_optical_frequencies_cm-1": [79, 147, 175, 248, 683], "highest_polar_longitudinal_frequency_cm-1": 728}, "structure": {"cell": {"a": 4.132, "c": 7.957}, "sites": [["Ba", "2g", 0, 0, 0.2675], ["Cu", "1c", 0.5, 0.5, 0], ["Sc", "1d", 0.5, 0.5, 0.5], ["O", "2e", 0, 0.5, 0.5], ["O", "2h", 0.5, 0.5, 0.2244]], "relaxed_in": "r²SCAN", "starting_structure": "a calculated one from the Materials Project"}, "ground_state": {"method": "r²SCAN", "program": "dft", "energy_above_hull_meV_per_atom": 0, "magnetic_order": "none"}, "notes_on_the_results": {"notes": ["Of the 13.9 that the ions add to the mean permittivity, 5.43 comes from the vibration at 104 cm⁻¹ (kinetic energy 60% Cu, 27% Ba and 13% O), 2.53 from that at 294 cm⁻¹ (55% Sc and 44% O) and 2.25 from that at 176 cm⁻¹ (47% O, 27% Sc, 16% Cu and 10% Ba). The polar vibrations' mean frequency, weighted by what each adds and taken over inverse squares, is 143 cm⁻¹.", "The lowest optical vibration's kinetic energy is 100% Ba, and the highest one's 100% O.", "The structure's symmetry forbids piezoelectricity."]}, "run_times": {"this_property": ["r²SCAN DFPT Γ-point phonons, permittivity and Born charges with their ground state (8 atoms, 100 k-points, further k-points of its own for the field's response): 17 s on 16 vCPUs (AMD EPYC)."]}}